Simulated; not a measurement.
{"formula": "C18H16O5S", "space_group": "P-1", "property": "effective masses", "method": {"name": "r²SCAN+rVV10 without spin–orbit coupling or phonons, as the bare bands' conductivity masses, averaged over each edge's carriers at 300 K", "program": "The DFT code and BoltzTraP2 26.3.1"}, "notes": ["A carrier's mass is the harmonic mean over directions.", "The distance to the next band is the least at one k-point, among the states within 0.1 eV of the edge.", "A density-of-states mass gives the effective density of states at 300 K, and can lie under the conductivity mass where a band isn't parabolic.", "Values are capped at 50 mₑ. A heavier mass is only rough, and the interpolation's noise can make it far too light.", "Coordinates of k are in the reciprocal axes of the conventional cell.", "The remaining notes are on the crystal's structure and ground state.", "In a crystal of molecules, the gap in r²SCAN+rVV10 was typically 35 to 45% narrower than by G₀W₀ in our tests."], "values": {"electron_mass_mₑ": 7.6, "electron_masses_by_direction_mₑ": {"at 29° from [110]": 4.4, "at 20° from [1−10]": 7.2, "at 8° from the normal to the ab plane": 39}, "electron_density_of_states_mass_mₑ": 5.7, "effective_density_of_conduction_states_at_300_K_per_cm3": 3.4e+20, "conduction_bottom_at": "zone-boundary point k = (0, 0.5, 0.5)", "distance_to_the_next_conduction_band_eV": 0.01, "hole_mass_mₑ": 8.3, "hole_masses_by_direction_mₑ": {"along a": 2.9, "at 7° from c": "over 50", "normal to the ac plane": "over 50"}, "hole_density_of_states_mass_mₑ": 8.0, "effective_density_of_valence_states_at_300_K_per_cm3": 5.6e+20, "valence_top_at": "zone-boundary point k = (0.5, 0, 0)", "distance_to_the_next_valence_band_eV": 0.01}, "structure": {"cell": {"a": 4.896, "b": 12.189, "c": 13.542, "alpha": 69.95, "beta": 84.88, "gamma": 78.08}, "sites": [["C", "2i", -0.0101, 0.2202, 0.3425], ["C", "2i", 0.0089, 0.3457, 0.4457], ["C", "2i", 0.0921, 0.1837, 0.9104], ["C", "2i", 0.1156, 0.6749, 0.6333], ["C", "2i", 0.1288, 0.6053, 0.8713], ["C", "2i", 0.1414, 0.808, 0.7371], ["C", "2i", 0.1993, 0.922, 0.7129], ["C", "2i", 0.221, 0.722, 0.8353], ["C", "2i", 0.2116, 0.1386, 0.4], ["C", "2i", 0.2354, 0.2646, 0.5004], ["C", "2i", 0.2895, 0.7693, 0.2911], ["C", "2i", 0.3367, 0.1605, 0.4771], ["C", "2i", 0.3576, 0.9477, 0.7788], ["C", "2i", 0.3729, 0.593, 0.6846], ["C", "2i", 0.3563, 0.1117, 0.0637], ["C", "2i", 0.3807, 0.7486, 0.9011], ["C", "2i", 0.3666, 0.2935, 0.5804], ["C", "2i", 0.4571, 0.8597, 0.8718], ["H", "2i", -0.02, 0.7293, 0.1469], ["H", "2i", 0.0713, 0.574, 0.5353], ["H", "2i", 0.0822, 0.8537, 0.0446], ["H", "2i", 0.086, 0.3888, 0.1494], ["H", "2i", 0.1322, 0.9891, 0.6384], ["H", "2i", 0.1501, 0.5631, 0.9563], ["H", "2i", 0.1375, 0.8497, 0.2564], ["H", "2i", 0.2098, 0.121, 0.8739], ["H", "2i", 0.1901, 0.6925, 0.3287], ["H", "2i", 0.2902, 0.0589, 0.3803], ["H", "2i", 0.4157, 0.034, 0.757], ["H", "2i", 0.4387, 0.752, 0.2311], ["H", "2i", 0.4676, 0.534, 0.6409], ["H", "2i", 0.4393, 0.6825, 0.9769], ["H", "2i", 0.5258, 0.6422, 0.6943], ["H", "2i", 0.4836, 0.901, 0.4824], ["O", "2i", 0.2733, 0.2041, 0.9776], ["O", "2i", 0.2841, 0.0163, 0.0873], ["O", "2i", 0.2978, 0.3861, 0.5992], ["O", "2i", 0.3777, 0.5384, 0.1381], ["O", "2i", 0.428, 0.7939, 0.3687], ["S", "2i", 0.334, 0.4923, 0.819]], "relaxed_in": "r²SCAN+rVV10", "starting_structure": "a measured one from the Crystallography Open Database"}, "ground_state": {"method": "r²SCAN+rVV10", "program": "dft", "energy_above_hull_meV_per_atom": 203, "magnetic_order": "none"}, "notes_on_the_results": {"notes": ["Holes, whose edge lies at the zone-boundary point k = (0.5, 0, 0): 2.93 mₑ along a, 62 at 7° from c and 240 normal to the ac plane, with a harmonic mean of 8.30. Their density-of-states mass, with all bands and valleys, is 7.96 mₑ. At the edge's own wavevector, the next band lies 0.04 eV lower. Among the states within 0.1 eV of the edge, that vertical distance falls to about 0.01 eV."], "on_the_method": {"known_error": "We have no test on crystals of molecules or on bands as narrow as its electrons' and holes', whose masses depend strongly on the functional, and whose real carriers often hop as small polarons."}}, "run_times": {"this_property": ["r²SCAN+rVV10 single point with band energies, 4 runs (80 atoms, 16 k-points): from 20 s (bands at 50 k-points) to 2.1 min (bands at 320 k-points) on 16 vCPUs, summing to 5.3 min.", "BoltzTraP2, band interpolation and Boltzmann transport (80 atoms, 4 bands, 260 irreducible k-points): 4 s on 4 vCPUs (AMD EPYC).", "Together these used 86 vCPU-minutes."]}}